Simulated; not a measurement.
{"series": "Crystals in Pnma with 4 P, 4 Ru and 4 X in the primitive cell: Hall coefficients", "what_changes": "the element X, and at times its site or the structure's type", "about": "These values are gathered from the members' own records, and the series may have further members that aren't given here. A pair of members is compared in the methods that have both. The methods disagree on it if two put it in opposite orders, each by more than any stated margin, and it's otherwise too close to tell if one is within that margin. Signs are counted likewise. A percentage is null where the mean size is within the margin. Agreement between methods doesn't show that they're right.", "quantities": [{"quantity": "the mean weak-field Hall coefficient at 295 K, for equal mean free paths, in 1e-10 m³/C", "methods_and_checks": ["Plane-wave PAW DFT, on perfect crystals at zero pressure, some of which may really be disordered, or stable only at another pressure or temperature. The main method is r²SCAN. Every method takes the main one's 0 K lattice. The transport is semiclassical, and the scattering isn't calculated: all states are assumed to have equal paths. The mean is a third of the Hall tensor's trace, and is negative for electrons. Our Hall coefficients missed their lab check, which was fixed beforehand for equal paths. In 15 nonmagnetic compounds at room temperature, two of them silicides and none an aluminide, the main method's differed from the measured ones by a median 59%, with one sign wrong, and 5 of 14 elements' signs were wrong too. For equal times the compounds' differed by 57%, with no sign wrong. With the phonons' own scattering they differed by 39%, with no sign wrong, in the 14 that gave a value. Most of the measurements are of films or were read off figures, and three doubtful ones were left out. Other studies of three of our worst misses, which we looked for only afterwards, differ from those used by up to tenfold and lie nearer to ours, so these figures may overstate our errors up to twofold."], "members": [{"member": "ZrRuP (Pnma)", "note": "In HSE06 the program warned of a possible lower state, with a gap or unpaired spins, though true metals can get that warning too. None was searched for. In r²SCAN its bands' parts of the mean Hall coefficient for equal paths nearly cancel, so unequal scattering could change even its sign.", "r²SCAN": -0.159, "PBEsol": -0.008, "LAK": -0.215, "HSE06": -0.275, "r²SCAN with spin–orbit coupling": -0.249}, {"member": "NbRuP (Pnma)", "note": "In r²SCAN its bands' parts of the mean Hall coefficient for equal paths nearly cancel, so unequal scattering could change even its sign. In r²SCAN its ρλ differs 2-fold between directions, so a polycrystal's Hall coefficient can lie far from this mean.", "r²SCAN": -0.978, "PBEsol": -1.22, "LAK": -1.27, "HSE06": -2.1, "r²SCAN with spin–orbit coupling": -0.822}, {"member": "TaRuP (Pnma)", "note": "For a field along at least one axis, the Hall coefficient's sign depends on the scattering. In r²SCAN its bands' parts of the mean Hall coefficient for equal paths nearly cancel, so unequal scattering could change even its sign. In r²SCAN its ρλ differs 2-fold between directions, so a polycrystal's Hall coefficient can lie far from this mean.", "r²SCAN": -0.472, "PBEsol": -0.341, "LAK": -1.0, "HSE06": -1.67, "r²SCAN with spin–orbit coupling": 0.057}], "agreement": {"margin": 0.05, "all methods": {"on_each_member's_sign": {"agree": 1, "disagree": 1, "too_close_to_tell": 1}, "on_each_pair's_order": {"agree": 2, "disagree": 1}}, "PBEsol against r²SCAN": {"on_each_member's_sign": {"agree": 2, "disagree": 0, "too_close_to_tell": 1}, "on_each_pair's_order": {"agree": 3, "disagree": 0}, "mean_difference": 0.0133, "mean_absolute_difference_as_percent_of_the_mean_size": 32.6, "mean_absolute_difference_in_changes_between_members_as_percent_of_their_mean_size": 48.0}, "LAK against r²SCAN": {"on_each_member's_sign": {"agree": 3, "disagree": 0}, "on_each_pair's_order": {"agree": 3, "disagree": 0}, "mean_difference": -0.292, "mean_absolute_difference_as_percent_of_the_mean_size": 54.4, "mean_absolute_difference_in_changes_between_members_as_percent_of_their_mean_size": 57.6}, "HSE06 against r²SCAN": {"on_each_member's_sign": {"agree": 3, "disagree": 0}, "on_each_pair's_order": {"agree": 3, "disagree": 0}, "mean_difference": -0.812, "mean_absolute_difference_as_percent_of_the_mean_size": 151.4, "mean_absolute_difference_in_changes_between_members_as_percent_of_their_mean_size": 132.1}, "r²SCAN with spin–orbit coupling against r²SCAN": {"on_each_member's_sign": {"agree": 2, "disagree": 1}, "on_each_pair's_order": {"agree": 2, "disagree": 1}, "mean_difference": 0.198, "mean_absolute_difference_as_percent_of_the_mean_size": 48.2, "mean_absolute_difference_in_changes_between_members_as_percent_of_their_mean_size": 75.6}}}, {"quantity": "the mean weak-field Hall coefficient at 295 K, for equal relaxation times, in 1e-10 m³/C", "methods_and_checks": ["Plane-wave PAW DFT, on perfect crystals at zero pressure, some of which may really be disordered, or stable only at another pressure or temperature. The main method is r²SCAN. Every method takes the main one's 0 K lattice. The transport is semiclassical, and the scattering isn't calculated: all states are assumed to have equal times. The mean is a third of the Hall tensor's trace, and is negative for electrons. Our Hall coefficients missed their lab check, which was fixed beforehand for equal paths. In 15 nonmagnetic compounds at room temperature, two of them silicides and none an aluminide, the main method's differed from the measured ones by a median 59%, with one sign wrong, and 5 of 14 elements' signs were wrong too. For equal times the compounds' differed by 57%, with no sign wrong. With the phonons' own scattering they differed by 39%, with no sign wrong, in the 14 that gave a value. Most of the measurements are of films or were read off figures, and three doubtful ones were left out. Other studies of three of our worst misses, which we looked for only afterwards, differ from those used by up to tenfold and lie nearer to ours, so these figures may overstate our errors up to twofold."], "members": [{"member": "ZrRuP (Pnma)", "note": "In HSE06 the program warned of a possible lower state, with a gap or unpaired spins, though true metals can get that warning too. None was searched for. In r²SCAN its bands' parts of the mean Hall coefficient for equal paths nearly cancel, so unequal scattering could change even its sign.", "r²SCAN": -0.369, "PBEsol": -0.367, "LAK": -0.364, "HSE06": -0.186, "r²SCAN with spin–orbit coupling": -0.462}, {"member": "NbRuP (Pnma)", "note": "In r²SCAN its bands' parts of the mean Hall coefficient for equal paths nearly cancel, so unequal scattering could change even its sign. In r²SCAN its ρλ differs 2-fold between directions, so a polycrystal's Hall coefficient can lie far from this mean.", "r²SCAN": -7.67, "PBEsol": -8.12, "LAK": -7.43, "HSE06": -7.43, "r²SCAN with spin–orbit coupling": -7.84}, {"member": "TaRuP (Pnma)", "note": "For a field along at least one axis, the Hall coefficient's sign depends on the scattering. In r²SCAN its bands' parts of the mean Hall coefficient for equal paths nearly cancel, so unequal scattering could change even its sign. In r²SCAN its ρλ differs 2-fold between directions, so a polycrystal's Hall coefficient can lie far from this mean.", "r²SCAN": -7.84, "PBEsol": -7.8, "LAK": -8.29, "HSE06": -8.74, "r²SCAN with spin–orbit coupling": -8.42}], "agreement": {"margin": 0.05, "all methods": {"on_each_member's_sign": {"agree": 3, "disagree": 0}, "on_each_pair's_order": {"agree": 2, "disagree": 1}}, "PBEsol against r²SCAN": {"on_each_member's_sign": {"agree": 3, "disagree": 0}, "on_each_pair's_order": {"agree": 2, "disagree": 1}, "mean_difference": -0.136, "mean_absolute_difference_as_percent_of_the_mean_size": 3.1, "mean_absolute_difference_in_changes_between_members_as_percent_of_their_mean_size": 6.6}, "LAK against r²SCAN": {"on_each_member's_sign": {"agree": 3, "disagree": 0}, "on_each_pair's_order": {"agree": 3, "disagree": 0}, "mean_difference": -0.0683, "mean_absolute_difference_as_percent_of_the_mean_size": 4.4, "mean_absolute_difference_in_changes_between_members_as_percent_of_their_mean_size": 9.2}, "HSE06 against r²SCAN": {"on_each_member's_sign": {"agree": 3, "disagree": 0}, "on_each_pair's_order": {"agree": 3, "disagree": 0}, "mean_difference": -0.159, "mean_absolute_difference_as_percent_of_the_mean_size": 8.3, "mean_absolute_difference_in_changes_between_members_as_percent_of_their_mean_size": 15.3}, "r²SCAN with spin–orbit coupling against r²SCAN": {"on_each_member's_sign": {"agree": 3, "disagree": 0}, "on_each_pair's_order": {"agree": 3, "disagree": 0}, "mean_difference": -0.281, "mean_absolute_difference_as_percent_of_the_mean_size": 5.3, "mean_absolute_difference_in_changes_between_members_as_percent_of_their_mean_size": 6.5}}}, {"quantity": "the transverse magnetoresistance at 295 K, in 10 T and for a path of 10 nm, in %", "methods_and_checks": ["Plane-wave PAW DFT, on perfect crystals at zero pressure, some of which may really be disordered, or stable only at another pressure or temperature. The main method is r²SCAN. Every method takes the main one's 0 K lattice. The transport is semiclassical, and the scattering isn't calculated: all states are assumed to have equal paths. It's a mean over three axes at right angles, and has no lab check."], "members": [{"member": "ZrRuP (Pnma)", "note": "In HSE06 the program warned of a possible lower state, with a gap or unpaired spins, though true metals can get that warning too. None was searched for.", "r²SCAN": 0.77, "PBEsol": 0.9, "LAK": 0.73, "HSE06": 0.68, "r²SCAN with spin–orbit coupling": 1.5}, {"member": "NbRuP (Pnma)", "r²SCAN": 2.0, "PBEsol": 2.1, "LAK": 2.0, "HSE06": 1.9, "r²SCAN with spin–orbit coupling": 2.2}, {"member": "TaRuP (Pnma)", "r²SCAN": 1.7, "PBEsol": 1.7, "LAK": 1.6, "HSE06": 1.5, "r²SCAN with spin–orbit coupling": 1.6}], "agreement": {"margin": 0.01, "all methods": {"on_each_member's_sign": {"agree": 3, "disagree": 0}, "on_each_pair's_order": {"agree": 3, "disagree": 0}}, "PBEsol against r²SCAN": {"on_each_member's_sign": {"agree": 3, "disagree": 0}, "on_each_pair's_order": {"agree": 3, "disagree": 0}, "mean_difference": 0.0767, "mean_absolute_difference_as_percent_of_the_mean_size": 5.1, "mean_absolute_difference_in_changes_between_members_as_percent_of_their_mean_size": 10.6}, "LAK against r²SCAN": {"on_each_member's_sign": {"agree": 3, "disagree": 0}, "on_each_pair's_order": {"agree": 3, "disagree": 0}, "mean_difference": -0.0467, "mean_absolute_difference_as_percent_of_the_mean_size": 3.1, "mean_absolute_difference_in_changes_between_members_as_percent_of_their_mean_size": 8.1}, "HSE06 against r²SCAN": {"on_each_member's_sign": {"agree": 3, "disagree": 0}, "on_each_pair's_order": {"agree": 3, "disagree": 0}, "mean_difference": -0.13, "mean_absolute_difference_as_percent_of_the_mean_size": 8.7, "mean_absolute_difference_in_changes_between_members_as_percent_of_their_mean_size": 8.9}, "r²SCAN with spin–orbit coupling against r²SCAN": {"on_each_member's_sign": {"agree": 3, "disagree": 0}, "on_each_pair's_order": {"agree": 3, "disagree": 0}, "mean_difference": 0.277, "mean_absolute_difference_as_percent_of_the_mean_size": 23.0, "mean_absolute_difference_in_changes_between_members_as_percent_of_their_mean_size": 67.5}}}]}